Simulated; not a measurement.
{"formula": "MgSnN2", "space_group": "Pna2_1", "property": "band gap", "method": {"name": "HSE06, without phonons or spin–orbit coupling, but for the values that name the coupling", "program": "dft", "known_error": "In our tests on 150 semiconductors to which it gave 1 to 4 eV, HSE06 missed the measured gap by 0.3 eV on average, and was up to about 1 eV too narrow in ionic ones."}, "notes": ["The change that spin–orbit coupling makes to the gap is from HSE06 made self-consistent with it."], "values": {"band_gap_eV": 2.27, "gap_type": "direct", "valence_top_at": "Γ", "conduction_bottom_at": "Γ", "least_direct_gap_eV": 2.27, "band_gap_with_spin_orbit_eV": 2.27, "least_direct_gap_with_spin_orbit_eV": 2.27}, "measured": ["Measured on MgSnN2 (alloy, Fm-3m): band gap 2.3 eV."], "structure": {"cell": {"a": 5.913, "b": 6.878, "c": 5.477}, "sites": [["Mg", "4a", 0.0831, 0.1245, 0], ["Sn", "4a", 0.0834, 0.6257, 0.0029], ["N", "4a", 0.0788, 0.622, 0.3821], ["N", "4a", 0.0852, 0.1276, 0.3844]], "relaxed_in": "r²SCAN", "starting_structure": "a calculated one from the Materials Project"}, "ground_state": {"method": "r²SCAN", "program": "dft", "energy_above_hull_meV_per_atom": 0, "band_gap_eV": 1.58, "band_gap_with_spin_orbit_eV": 1.58, "magnetic_order": "none"}, "run_times": {"this_property": ["HSE06 single point, 2 runs (16 atoms): 14 s (3×3×3 k-mesh) and 27 s (54 k-points) on 16 vCPUs (AMD EPYC).", "HSE06+SOC single point (16 atoms, 3×3×3 k-mesh): 2.2 min on 16 vCPUs (AMD EPYC).", "Together these used 46 vCPU-minutes."]}}